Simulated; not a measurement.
{"formula": "C4H12Si", "space_group": "Pnma", "property": "orbital make-up of the electronic states", "method": {"name": "r²SCAN+rVV10, with Löwdin's projections of the states", "program": "our DFT code", "known_error": "In our tests on 61 crystals, our DFT code and VASP agreed within 0.05 eV on a centre and 1 point on a share nine times in ten, but another choice of orbitals often changes a share by 10 to 60% of itself, and typically moves a centre by 0.1 eV, or by 0.3 for an early metal's d and 0.7 for a metal's p."}, "notes": ["Our DFT code projects the states on free atoms' orbitals, made orthogonal by Löwdin's method, and our own script averages over energy, so counts and shares are approximate.", "A shell's centre is the mean energy of the middle 80% of its filled states, over all its element's atoms, and its marks are the means around their 10% and 90% points. Its count includes its share of the bonds, so a formally empty shell has one too.", "Energies are from the valence-band top, and states are counted down to −12 eV, or −17 for Si 3p and C 2p. A shell may have gaps between its marks, so its centre is a mean and needn't be a level. Weight in a distant band can pull a mark far out, and the centre too.", "The shares of the highest filled and the lowest empty state are means over any states that are degenerate with them. Those within 0.3 eV can differ, since a flatter band nearby can outweigh that state.", "The remaining notes are on the crystal's structure and ground state.", "In a crystal of molecules, the gap in r²SCAN+rVV10 was typically 35 to 45% narrower than by G₀W₀ in our tests."], "caution": "Some of these results are doubtful; see the notes after them.", "structure": {"cell": {"a": 12.685, "b": 7.963, "c": 6.149}, "sites": [["Si", "4c", 0.1542, 0.25, 0.1313], ["C", "4c", 0.1516, 0.25, 0.8265], ["C", "4c", 0.2952, 0.25, 0.2223], ["C", "8d", 0.0854, 0.059, 0.2382], ["H", "4c", 0.071, 0.25, 0.7633], ["H", "4c", 0.3015, 0.25, 0.3996], ["H", "8d", 0.003, 0.0576, 0.1869], ["H", "8d", 0.0864, 0.0578, 0.416], ["H", "8d", 0.1218, 0.5574, 0.1812], ["H", "8d", 0.163, 0.6398, 0.6611], ["H", "8d", 0.1918, 0.1392, 0.7621]], "relaxed_in": "r²SCAN+rVV10", "starting_structure": "a calculated one from the Materials Project"}, "values": {"filled_shells": {"Si 3p": {"electrons_per_atom": 1.9, "centre_eV": null, "lower_mark_eV": null, "upper_mark_eV": -0.1}, "C 2p": {"electrons_per_atom": 3.7, "centre_eV": -2.35, "lower_mark_eV": -4.0, "upper_mark_eV": -0.2}, "H 1s": {"electrons_per_atom": 0.8, "centre_eV": -4.85, "lower_mark_eV": -10.9, "upper_mark_eV": -1.6}}, "shares_within_0.3_eV_of_the_valence_band_top_percent": {"C 2p": 68, "Si 3p": 17, "H 1s": 12, "the rest": 3}, "shares_within_0.3_eV_of_the_conduction_band_bottom_percent": {"H 1s": 47, "C 2p": 3, "Si 3p": 1, "the rest": 49}, "shares_of_the_highest_filled_state_percent": {"C 2p": 69, "Si 3p": 16, "H 1s": 13, "the rest": 3}, "shares_of_the_lowest_empty_state_percent": {"H 1s": 48, "C 2p": 2, "the rest": 50}}, "ground_state": {"method": "r²SCAN+rVV10", "program": "our DFT code", "energy_above_hull_meV_per_atom": 32, "magnetic_order": "none"}, "notes_on_the_results": {"notes": ["Part of Si 3p lies far down, among the s bands, which pull its lower mark down to −10.5 eV, and can pull its centre too, which comes out at −2.87 eV, so neither is given as a value.", "The rest of the states lies in shells that aren't named, such as most elements' outer s, or in no orbital, as between the atoms. At the conduction-band bottom it is so large that the named shells are a poor description."]}, "run_times": {"this_property": ["Our DFT code, r²SCAN+rVV10 single point with density of states (68 atoms, 48 k-points, 315-point k-mesh for the density of states): 58 s on 16 vCPUs (AMD EPYC)."]}}